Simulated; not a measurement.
{"formula": "BiVO2(SeO3)2", "space_group": "P2_1/c", "property": "relaxed structure and ground state", "method": {"name": "PBE+U (U = 2.4 eV on V)", "program": "dft", "in_general": "The crystal is relaxed with density functional theory in a plane-wave PAW code, using PBE+U, with spin. That is PBE, a GGA functional, with Dudarev's U of 2.4 eV on V, 2.8 eV on Cr, 3.9 eV on Mn, 3.5 eV on Fe, 3.32 eV on Co, 6.2 eV on Ni, 4.38 eV on Mo and 6.2 eV on W. DFT starts from a learned potential's guess (PET-MAD or PET-OMat) where that lies near the starting structure, and from the starting structure too where the guess goes far. A few collinear magnetic orders are tried wherever a moment survives, and the relaxation keeps the starting symmetry unless such an order, or an order of the orbitals, lowers it. All this is at 0 K, for perfectly ordered crystals, without zero-point energy, spin–orbit coupling or long-range dispersion forces. Each U acts on the metal's d orbitals, made orthogonal to its neighbours' orbitals. The values are those that Wang et al. use (2021, Sci. Rep. 11, 15496), but we refitted V's, Cr's and Fe's to measured enthalpies, since theirs act on other orbitals and are too strong on these. With a U the d electrons can settle in several states. So where a magnetic ion's electrons have a choice of orbitals, or a magnet has little or no gap, the DFT code searches for the lowest state within the cell. Where its orbitals have less symmetry than the crystal, the atoms are free to follow.", "caveats": ["Spin–orbit coupling, which is left out, may narrow this gap. In our tests on 266 insulators with bismuth, pooled over methods from PBE and r²SCAN to hybrids and G₀W₀, it took 0.45 eV off the gap in the median, and up to 1.7.", "The reference energies of O₂, F₂, Cl₂ and each metal with a U, and most values of U, were fitted to measured formation enthalpies, which may have included this crystal's."]}, "values": {"volume_Å3_per_atom": 15.14, "density_g_per_cm3": 4.99, "formation_energy_eV_per_atom": -1.578, "band_gap_eV": 2.57, "least_direct_gap_eV": 2.71, "magnetic_order": "none"}, "structure": {"cell": {"a": 7.11, "b": 7.211, "c": 28.355, "beta": 88.61}, "sites": [["Bi", "4e", 0.0886, 0.2338, 0.2882], ["Bi", "4e", 0.3984, 0.7038, 0.3203], ["V", "4e", 0.3697, 0.0414, 0.5633], ["V", "4e", 0.3964, 0.5255, 0.5625], ["Se", "4e", 0.0044, 0.248, 0.4221], ["Se", "4e", 0.0967, 0.2458, 0.1725], ["Se", "4e", 0.2274, 0.7498, 0.9524], ["Se", "4e", 0.464, 0.7155, 0.1853], ["O", "4e", -0.0175, 0.5758, 0.7911], ["O", "4e", 0.0699, 0.5863, 0.308], ["O", "4e", 0.0431, 0.732, 0.1363], ["O", "4e", 0.1192, 0.5593, 0.0545], ["O", "4e", 0.125, 0.5585, 0.5592], ["O", "4e", 0.2129, 0.7365, 0.3934], ["O", "4e", 0.3141, 0.2446, 0.0446], ["O", "4e", 0.2791, 0.177, 0.2085], ["O", "4e", 0.3311, 0.7089, 0.2356], ["O", "4e", 0.3707, 0.5588, 0.4672], ["O", "4e", 0.3741, 0.5565, 0.9606], ["O", "4e", 0.355, 0.0524, 0.3074], ["O", "4e", 0.3724, 0.1062, 0.803], ["O", "4e", 0.3939, 0.0691, 0.6201], ["O", "4e", 0.4307, 0.0266, 0.1182], ["O", "4e", 0.435, 0.7552, 0.5587]], "relaxed_in": "PBE+U (U = 2.4 eV on V)", "starting_structure": "a measured one from the Crystallography Open Database", "before_relaxation": {"space_group": "P2_1/c", "cell": {"a": 6.782, "b": 7.176, "c": 27.047, "beta": 90.3}, "sites": [["Bi", "4e", 0.0743, 0.2338, 0.289], ["Bi", "4e", 0.3823, 0.7316, 0.3182], ["V", "4e", 0.3599, 0.0396, 0.5529], ["V", "4e", 0.387, 0.5223, 0.5569], ["Se", "4e", 0.0298, 0.249, 0.4252], ["Se", "4e", 0.1079, 0.2353, 0.1683], ["Se", "4e", 0.2087, 0.7496, 0.9566], ["Se", "4e", 0.4562, 0.7366, 0.1801], ["O", "4e", 0.0179, 0.5936, 0.8022], ["O", "4e", 0.0274, 0.5639, 0.3044], ["O", "4e", 0.0385, 0.7354, 0.1347], ["O", "4e", 0.0947, 0.5642, 0.0505], ["O", "4e", 0.1004, 0.5615, 0.5552], ["O", "4e", 0.209, 0.747, 0.3954], ["O", "4e", 0.2946, 0.2479, 0.0342], ["O", "4e", 0.3042, 0.2288, 0.2076], ["O", "4e", 0.3075, 0.7336, 0.2304], ["O", "4e", 0.3613, 0.5626, 0.4719], ["O", "4e", 0.3646, 0.5622, 0.9705], ["O", "4e", 0.3732, 0.0655, 0.3074], ["O", "4e", 0.3741, 0.0946, 0.8054], ["O", "4e", 0.3984, 0.0696, 0.612], ["O", "4e", 0.4186, 0.0487, 0.114], ["O", "4e", 0.4385, 0.7485, 0.5601]]}}, "measured": ["The calculation began from the structure of COD 4315916 (Li et al., Inorganic Chemistry, 2010, doi:10.1021/ic100462r)."], "notes_on_the_results": {"notes": ["Relaxed BiVO₂(SeO₃)₂: space group P2_1/c, 96 atoms in the primitive cell, 15.14 Å³ per atom, 4.99 g/cm³", "Neighbours: Bi1 has 7 O at 2.32 to 2.69 Å [2 more O at 3.08 to 3.16 Å]. Bi2 has 8 O at 2.30 to 2.80 Å. V1 and V2 have 5 O (2 at 1.64 to 1.68 and 3 at 1.93 to 2.12 Å, the nearest two 103 to 105° apart) [VO₅ square pyramid; more O from 2.73 Å]. Se1, Se2, Se3 and Se4 have 3 O at 1.68 to 1.77 Å [SeO₃ trigonal pyramid]. O1 has 1 Se at 1.73 Å and 2 Bi at 2.36 and 2.69 Å. O2, O8, O12 and O13 have 1 Se at 1.73 to 1.77 Å and 2 Bi at 2.30 to 2.64 Å. O3, O6 and O9 have 1 Se at 1.68 to 1.70 Å and 1 Bi at 2.32 to 2.46 Å (Se–O–Bi 135 to 144°). O4, O5, O10 and O11 have 1 Se at 1.74 to 1.77 Å and 1 V at 1.93 to 1.95 Å (Se–O–V 124 to 134°). O7 and O16 have 2 V (1 at 1.68 and 1 at 2.10 to 2.12 Å) (135 to 157° apart). O14 and O15 have 1 V at 1.64 to 1.65 Å and 1 Bi at 2.50 to 2.80 Å (V–O–Bi 137 to 151°). The shortest V–V distance is 3.50 Å.", "The strongest bonds, judged by their lengths, form layers, and the shortest contact between those is V–O at 2.73 Å.", "DFT ends in this structure both from the starting structure and from a learned potential's guess.", "Formation energy: −1.578 eV per atom, from rhombohedral Bi (space group R-3m), V's fitted energy, trigonal Se (space group P3_121) and O₂'s fitted energy.", "Magnetism: no moments survive from a start with parallel spins.", "Occupations of the d shells' natural orbitals, out of 1 for each spin, with U = 2.4 eV on V: V1, 0.38, 0.35, 0.31, 0.30, 0.28 in both spins; V2, 0.37, 0.36, 0.30 × 2, 0.28 in both spins.", "Band gap (PBE+U): 2.57 eV, indirect, from a point near k = (0.5, 0.45, 0) to Γ. The least direct gap is 2.71 eV, at a point near k = (0.5, 0.45, 0). Spin–orbit coupling, which is left out, may narrow this gap. In our tests on 266 insulators with bismuth, pooled over methods from PBE and r²SCAN to hybrids and G₀W₀, it took 0.45 eV off the gap in the median, and up to 1.7. Here k is in the reciprocal axes of the conventional cell."]}, "run_times": {"this_calculation": ["The learned potential PET-OMat, first guess at the structure, which DFT may not use (96 atoms): 28 s on 4 vCPUs (Intel Xeon).", "PBE+U single point, 2 runs (96 atoms, 12 k-points, spin-polarised): 43 to 52 s each on 16 vCPUs.", "PBE+U relaxation, 4 runs (96 atoms): from 50 s (30 k-points, 2 steps) to 1.8 min (12 k-points, 12 steps) on 16 vCPUs, summing to 5.9 min.", "PBE+U single point with band energies, 4 runs (96 atoms, 30 k-points): from 80 s (bands at 36 k-points) to 2.2 min (bands at 45 k-points) on 16 vCPUs, summing to 7.5 min.", "Together these used 4.0 vCPU-hours."]}}